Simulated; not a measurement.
{"formula": "YCoRhGe2", "space_group": "I-4m2", "property": "magnetic ground state among collinear orders", "method": {"name": "r²SCAN", "program": "dft", "known_error": "On metals of V to Ni other than oxides and halides in our tests, it told rightly whether a magnet has a net moment or is an antiferromagnet in 82 of 96, made strong magnets' net moments 14% too large on average, and gave moments to 13 of 22 that have no magnetic order. Its competing phases and elements may have used any of our builds. Put on one zero, their energies agreed within 0.13 meV per atom in nine of ten, but about one magnetic run in fifty ended in another state."}, "notes": ["The moments are spins alone, and a site's is that within a sphere whose radius is about 0.4 of its atom's shortest bond.", "r²SCAN puts the magnetic metals Cr, Fe and Co too low in energy beside many of their compounds, so one that has been made can seem unstable, most of all where that element is among its competing phases.", "Plain r²SCAN's moments in the antiferromagnetic metals that we tested were about right where the measured ones are large, but 1 to 2 μB too high where those are about 2 μB or less. Plain r²SCAN also gives moments, small or large, to many metals that have no magnetic order."], "caution": "Some of these results are doubtful; see the notes after them.", "structure": {"cell": {"a": 4.105, "c": 9.977}, "sites": [["Y", "2a", 0, 0, 0], ["Co", "2c", 0, 0.5, 0.25], ["Rh", "2d", 0, 0.5, 0.75], ["Ge", "4e", 0, 0, 0.3729]], "relaxed_in": "r²SCAN", "starting_structure": "a calculated one from the Alexandria database"}, "values": {"magnetic_order": "antiferromagnetic", "kind_of_order_is_decided_in_this_method": true, "net_moment_μB_per_formula_unit": 0.0, "site_moments_μB": {"Co": [1.18, -1.18], "Rh": [0.03, -0.03]}, "list_of_orders": [{"order": "the ground state's order (spins opposed in all of the Co–Co pairs at 4.10 Å, half at 5.77 Å and none at 5.80 Å)", "energy_meV_per_magnetic_atom": -36}, {"order": "spins opposed in none of the Co–Co pairs at 4.10 Å, all at 5.77 Å and none at 5.80 Å", "energy_meV_per_magnetic_atom": -2.7}, {"order": "parallel spins", "energy_meV_per_magnetic_atom": 0}, {"order": "spins opposed in half of the Co–Co pairs at 4.10 Å, half at 5.77 Å and all at 5.80 Å", "energy_meV_per_magnetic_atom": 9.2}]}, "ground_state": {"method": "r²SCAN", "program": "dft", "energy_above_hull_meV_per_atom": 20}, "notes_on_the_results": {"notes": ["By their coarse meshes of k-points, the list's energies can be several meV off.", "Spins are opposed in all of the Co–Co pairs at 4.10 Å and in half at 5.77 Å. The spins form alternating (110) layers, 2.9 Å apart. Only some starts reach its moments, and DFT often gives such a metal moments that the real one lacks, so this one's may not be real.", "This is the lowest state found from 11 collinear starts. The list's distances and energies, per Co, are from rougher runs with fewer k-points, on one structure close to the final one. With the two compared states relaxed and with the full k-points, this state lies 37 meV per Co below the state without moments."]}}